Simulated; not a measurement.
{"step": "cyclo[C(CH2CH3)(SiI2)CHCHCHCH]* → cyclo[C(CH2CH3)(SiI)CHCHCHCH]* + I*", "face": "NiSi₂(111)", "about": "Part of a network of reactions for the thermal atomic layer deposition of NiSi2 on itself. The slab was cut from the crystal at rev-vdW-DF2's lattice (a = 5.437 Å), and is 10.9 Å thick, with its lowest 50% of atoms held and Si outermost. In rev-vdW-DF2 it had the lowest surface energy of 18 endings of 9 low-index faces that aren't polar, each in its smallest cell, at chemical potentials midway between those of the film's equilibria with its two neighbouring solids. In rev-vdW-DF2's tests of this slab with Cl, CO and an adatom, a finer k-mesh than the energies' moved an energy of adsorption by up to 0.02 eV (2.5%), a wider cell (where the site was the same) by 0.009 eV (1.1%), and more held layers by 0.01 eV (1.2%), where the percentages are of those energies' mean size.", "method": "Plane-wave PAW DFT in our DFT code. rev-vdW-DF2 made the structures and vibrations, from starts that learned potentials proposed, and r²SCAN+rVV10, optB88-vdW and RPBE are single points on those structures. optB88-vdW is close kin to rev-vdW-DF2, so their agreement shows little, and RPBE has no dispersion, so it binds large fragments too weakly. A star marks what is adsorbed. Each fragment is alone in its cell on a clean face, where a film that grows is crowded and rough. Energies are electronic, with no zero-point energy unless they say so. The slab is Ni48Si96, with its lowest 72 atoms held, in a cell of 1.54 nm² by 30 Å, with a dipole correction. Its k-mesh is 2×2 shifted for structures and 2×2 shifted for energies, which are extrapolated from a Gaussian smearing of 0.2 eV. Each energy had a search for lower electronic states. rev-vdW-DF2's also tested for a magnet, and the other methods have spin only where it found one. Wavenumbers are with the slab held still, so by the reduced mass the stretch of a bond to one of its atoms is too low, by up to about half where that atom is much the lighter. Reactants and products are each at their lowest found, and apart, from runs that aren't among those timed here. Atoms count as bonded within 1.22 times the sum of their covalent radii plus 0.1 Å, and hollows of different stacking aren't told apart.", "search": "The learned potential PET-MAD began 18 scans and 40 guesses with the bonds half made, and refined the lowest, which it also tried at 24 other places. Another learned potential climbed from 32 copies of the lowest tops. DFT tried 3 of the lowest paths, and a lower one may exist. Moves between sites and conformers are taken to be faster than the step. One calculator jumped between all these structures, which is the likely cause of any warning on its trajectory's energy.", "known_errors": ["Against 15 barriers of small molecules on Ru, Rh, Ir and NiAl, derived from measurements (three are those of functionals that match molecular beams, one of them RPBE), the mean absolute error was 0.41 eV (46% of the mean size) in rev-vdW-DF2, 0.50 (55%) in r²SCAN+rVV10, 0.35 (39%) in optB88-vdW and 0.16 (18%) in RPBE. On average rev-vdW-DF2 put the 7 from the gas 0.56 eV (77%) too low, the 5 splittings on the surface 0.29 eV (31%) too low and the 3 recombinations 0.28 eV (22%) too high. In rev-vdW-DF2, 29 differences between them of over 0.2 eV (0.87 on average) were 58% off, and 86% had the right sign. So rev-vdW-DF2 missed our pass mark (0.2 eV and 25%, with differences under 50% off and 85% right in sign). RPBE met it. Trends between faces are barely tested. No measured case had a halogen, a precursor or a large ligand, or was on Mo or a silicide.", "A random 162 steps were searched again on PET-MAD alone, about three times as hard and from another seed. In rev-vdW-DF2 its top was over 0.1 eV lower (about 14% of a typical barrier) in 24, and that much higher in 11. Only 10 of the lower ones were converged saddles that lead to the products, and those were at most 0.5 eV lower.", "As a test of the program alone, VASP made r²SCAN+rVV10 single points on the same structures for 1099 steps of smaller fragments without spin. Its barriers differed from our DFT code's by a mean 0.004 eV (0.6% of their mean size), and by at most 0.03."], "outcome": "The top is a saddle that was converged on DFT's forces, with a negative curvature along its mode. DFT relaxations from its two sides gave the structures before and after it. Those could stop at 0.05 eV/Å, so either may be a shelf and no true minimum.", "top_above_the_reactants_eV": {"rev-vdW-DF2": 0.43, "r²SCAN+rVV10": 0.47, "optB88-vdW": 0.45, "RPBE": 0.48, "range": "0.05 eV, 11% of their mean size (0.04 eV without RPBE)"}, "reaction_energy_eV": {"rev-vdW-DF2": -0.57, "r²SCAN+rVV10": -0.57, "optB88-vdW": -0.54, "RPBE": -0.65, "range": "0.11 eV, 19% of their mean size (0.03 eV without RPBE)", "signs": "agree"}, "rates": {"about": "By transition-state theory, at kT/h over the highest in free energy of the top and the two sides, with no tunnelling, diffusion or count of equivalent paths. Where two fragments meet, a constant is per site, and is to be multiplied by both coverages. The adsorbate's atoms vibrate harmonically on a rigid slab, with imaginary modes and those under 50 cm⁻¹ raised to that, which understates the entropy of what is loosely bound.", "°C": [200, 300, 400], "forward": {"rev-vdW-DF2_zero_point_change_to_the_top_eV": -0.02, "rev-vdW-DF2_prefactor_over_the_top_at_300_°C_per_s": "5.1e+12", "log10_rate_constant_per_s": {"rev-vdW-DF2": [8.3, 9.1, 9.7], "r²SCAN+rVV10": [7.9, 8.8, 9.4], "optB88-vdW": [8.1, 8.9, 9.5], "RPBE": [7.8, 8.7, 9.3], "range": [0.5, 0.4, 0.4], "range_without_RPBE": [0.4, 0.3, 0.3]}}, "backward": {"rev-vdW-DF2_zero_point_change_to_the_top_eV": 0.01, "rev-vdW-DF2_prefactor_over_the_top_at_300_°C_per_s": "1.8e+12", "log10_rate_constant_per_s": {"rev-vdW-DF2": [1.6, 3.4, 4.7], "r²SCAN+rVV10": [1.1, 3.0, 4.4], "optB88-vdW": [1.7, 3.5, 4.8], "RPBE": [0.2, 2.3, 3.8], "range": [1.5, 1.2, 1.0], "range_without_RPBE": [0.6, 0.5, 0.4]}}}, "in_rev-vdW-DF2": {"apart": {"cyclo[C(CH2CH3)(SiI2)CHCHCHCH]*": "Si to 1 Si; C to 1 Si (×2)", "cyclo[C(CH2CH3)(SiI)CHCHCHCH]*": "Si to 1 Ni and 2 Si; C to 1 Si (×2)", "I*": "I to 1 Si"}, "along_the_path": {"before": {"eV_against_the_top_on_the_structures_mesh": -0.34, "parting_Si9–I10_Å": 2.52, "bonded": "Si to 1 Si; C to 1 Si (×2)"}, "top": {"eV_against_the_top_on_the_structures_mesh": 0.0, "parting_Si9–I10_Å": 3.34, "bonded": "Si to 1 Si; I to 1 Si; C to 1 Si (×2)"}, "after": {"eV_against_the_top_on_the_structures_mesh": -0.66, "parting_Si9–I10_Å": 5.17, "bonded": "Si to 1 Ni and 2 Si; I to 1 Si; C to 1 Si (×2)"}}, "at_the_top": {"bonds_to_the_slab_Å": {"Si9–Si(s)": [2.25], "I10–Si(s)": [2.63], "C12–Si(s)": [2.04], "C18–Si(s)": [2.0]}, "own_bonds_Å": {"C1–C5": 1.52, "C5–C8": 1.57, "C8–Si9": 1.92, "Si9–I11": 2.48, "C8–C12": 1.57, "C12–C14": 1.49, "C14–C16": 1.36, "C8–C18": 1.57, "C16–C18": 1.49}, "bader_charge_e": -1.46, "bader_charges_e": {"C1": 0.02, "C5": 0.04, "C8": -0.63, "Si9": 0.94, "I10": -0.38, "I11": -0.45, "C12": -0.5, "C14": -0.05, "C16": -0.06, "C18": -0.53}, "work_function_eV": {"clean": 4.74, "with_it": 4.32}, "largest_move_of_a_slab_atom_Å": 0.21, "wavenumbers_cm-1": "81i 25 34 44 52 77 97 116 122 139 175 211 228 256 290 331 361 401 421 470 575 637 714 736 754 771 860 883 889 907 962 965 1021 1033 1047 1079 1081 1099 1175 1211 1279 1296 1312 1368 1427 1440 1449 1517 2944 2945 2948 2975 2980 3008 3016 3077 3096", "structure_Å": "C1 0.00 0.00 4.88; H2 0.58 -0.92 4.71; H3 -0.22 0.04 5.96; H4 0.64 0.86 4.65; C5 -1.31 0.02 4.10; H6 -1.91 -0.86 4.38; H7 -1.89 0.90 4.42; C8 -1.25 0.08 2.53; Si9 -0.42 -1.54 1.93; I10 2.74 -0.65 2.55; I11 -0.90 -3.49 3.38; C12 -0.58 1.44 2.09; H13 0.34 1.67 2.65; C14 -1.70 2.39 2.33; H15 -1.56 3.47 2.45; C16 -2.90 1.76 2.32; H17 -3.88 2.23 2.44; C18 -2.74 0.29 2.07; H19 -3.44 -0.34 2.63; Si(s) 0.17 -2.10 -0.17; Si(s) 3.38 -0.21 0.03; Si(s) 0.00 1.64 0.14; Si(s) -3.12 -0.11 0.14"}}, "notes": ["Whatever has over nine atoms other than H is in a wider cell than the rest. Each energy is taken against its own cell's clean slab."], "run_times": ["a search for a fragment's poses with the learned potential PET-MAD (163 atoms): 2,167 s on 16 vCPUs (Intel Xeon).", "a search for a step's saddles with the learned potential PET-MAD (163 atoms): 1,462 s on 16 vCPUs (Intel Xeon).", "rev-vdW-DF2 search for a saddle and its ends in our DFT code, with the learned potential PET-MAD choosing the steps (163 atoms): 1,157 s on 16 vCPUs (AMD EPYC).", "rev-vdW-DF2 relaxation of a slab in our DFT code (144 atoms): 56 s on 16 vCPUs (AMD EPYC).", "rev-vdW-DF2 single point on a slab in our DFT code, with a search for lower electronic states, 3 runs (144 to 163 atoms): 43 to 951 s each on 16 vCPUs (AMD EPYC, Intel Xeon).", "r²SCAN+rVV10 single point on a slab in our DFT code, with a search for lower electronic states, 2 runs (144 to 163 atoms): 229 to 354 s each on 16 vCPUs (AMD EPYC).", "optB88-vdW single point on a slab in our DFT code, with a search for lower electronic states, 2 runs (144 to 163 atoms): 49 to 127 s each on 16 vCPUs (AMD EPYC, Intel Xeon).", "RPBE single point on a slab in our DFT code, with a search for lower electronic states, 2 runs (144 to 163 atoms): 35 to 105 s each on 16 vCPUs (AMD EPYC, Intel Xeon).", "searches for saddles and their ends with a learned potential, and not DFT (163 atoms): 25 s on one shared H100.", "rev-vdW-DF2 force constants of an adsorbate by finite differences in our DFT code, 4 runs (163 atoms): 1,210 to 2,660 s each on 16 vCPUs (AMD EPYC, Intel Xeon)."]}